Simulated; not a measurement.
{"formula": "Mg2AgGa2Al2", "space_group": "C2/m", "property": "electric field gradients and quadrupole couplings", "method": {"name": "r²SCAN", "program": "dft", "known_error": "In our tests on 74 crystals, 83 quadrupole couplings of various elements lay typically 10% from the measured ones, and within 25% four times in five, though small ones can be far off."}, "notes": ["The gradients are for atoms at rest. Vzz is the tensor's principal value of largest size. A coupling is the size of eQVzz/h, for the isotope's tabulated quadrupole moment Q (Stone, IAEA, INDC(NDS)-0833, 2021)."], "caution": "Some of these results are doubtful; see the notes after them.", "values": {"sites": {"Mg": {"Vzz_1e21_V_per_m2": 0.84, "asymmetry": 0.07, "isotope": "25Mg", "quadrupole_coupling_size_MHz": 4.05, "highest_NQR_line_MHz": 1.21}, "Ag": {"Vzz_1e21_V_per_m2": 8.2, "asymmetry": 0.86}, "Ga": {"Vzz_1e21_V_per_m2": 4.05, "asymmetry": 0.88, "isotope": "69Ga", "quadrupole_coupling_size_MHz": 16.8, "highest_NQR_line_MHz": 9.4}, "Al": {"Vzz_1e21_V_per_m2": 1.33, "asymmetry": 0.1, "Vzz_axis": "at 70° to its shortest bond (to Ag)", "isotope": "27Al", "quadrupole_coupling_size_MHz": 4.71, "highest_NQR_line_MHz": 1.41}}}, "structure": {"cell": {"a": 11.181, "b": 4.115, "c": 6.344, "beta": 112.94}, "sites": [["Mg", "4i", 0.3888, 0, 0.6591], ["Ag", "2a", 0, 0, 0], ["Ga", "4i", 0.1068, 0, 0.6815], ["Al", "4i", 0.2492, 0, 0.1534]], "relaxed_in": "r²SCAN", "starting_structure": "a calculated one from the Alexandria database"}, "ground_state": {"method": "r²SCAN", "program": "dft", "energy_above_hull_meV_per_atom": 118, "magnetic_order": "none"}, "notes_on_the_results": {"notes": ["By Löwdin's projections, Al's p orbital along the axis of Vzz holds 0.83 electrons, and the two across it 0.80 each on average. These counts move charge from anions to cations, so they compare only between sites with like neighbours, and to about 0.03 electron. In our tests an imbalance of under 0.2 electron followed the gradient poorly.", "At Mg, Ag and Ga, a coarser mesh of k-points may change the gradient by up to a quarter, or by 0.04 × 10²¹ V/m² where it is small.", "Where the asymmetry is near 1, Vzz's sign and axis say little."]}, "run_times": {"this_property": ["r²SCAN single point with electric field gradients, 2 runs (7 atoms): 9 s (1,470 k-points) and 15 s (3,159 k-points) on 16 vCPUs (AMD EPYC).", "r²SCAN single point (7 atoms, 672 k-points): 14 s on 16 vCPUs (Intel Xeon).", "Together these used 10 vCPU-minutes."]}}